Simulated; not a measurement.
{"formula": "KTl2Cu2F7", "space_group": "I4/mmm", "property": "electric field gradients and quadrupole couplings", "method": {"name": "r²SCAN+U (U = 3 eV on Cu)", "program": "dft", "known_error": "In our tests on 74 crystals, none a known magnet or with a U, 83 quadrupole couplings lay typically 10% from the measured ones, but small ones can be far off, and in four salts with nearly degenerate d orbitals Fe's Mössbauer splittings were mostly 1.6 to 3 times too large."}, "notes": ["The gradients are for atoms at rest. Vzz is the tensor's principal value of largest size. A coupling is the size of eQVzz/h, for the isotope's tabulated quadrupole moment Q (Stone, IAEA, INDC(NDS)-0833, 2021). A site's number counts its element's sites in the structure's order.", "Spin–orbit coupling is left out, which can move the gradients at and beside Tl. In our tests it moved some heavy elements' by next to nothing, and Bi's in Bi₂Se₃ by over half.", "We haven't compared a gradient at Tl with measurement, so the known error doesn't cover it.", "The gradients are those of the magnetic state, whose order, uneven filling of the orbitals or slight distortion can give a site a gradient or an asymmetry that the structure's symmetry forbids. Where it makes a site's atoms differ, the largest is given. An NQR line leaves out the hyperfine field of that order, which would split it.", "The remaining notes are on the crystal's structure and ground state.", "In our tests on five chlorides and bromides, the gap in r²SCAN with a U was up to 1.5 eV too narrow. We have tested no fluoride, whose gap may be several eV too narrow.", "r²SCAN+U can choose the wrong magnetic order, or give one to a crystal that really has none.", "Where Cu is beyond divalent, the gap and the moments can be false: r²SCAN with a U gave both to LaCuO₃, whose films are paramagnetic metals (Wang et al., arXiv:2504.07369, 2025)."], "caution": "The crystal's structure or ground state is in some doubt; see the notes after the results.", "structure": {"cell": {"a": 4.162, "c": 21.214}, "sites": [["K", "2a", 0, 0, 0], ["Tl", "4e", 0, 0, 0.1806], ["Cu", "4e", 0, 0, 0.4094], ["F", "2b", 0, 0, 0.5], ["F", "4e", 0, 0, 0.3209], ["F", "8g", 0, 0.5, 0.0892]], "relaxed_in": "r²SCAN+U (U = 3 eV on Cu)", "starting_structure": "a calculated one from the Alexandria database"}, "values": {"sites": {"K": {"Vzz_1e21_V_per_m2": -0.106, "asymmetry": 0.0, "isotope": "39K", "quadrupole_coupling_size_MHz": 0.155, "highest_NQR_line_MHz": 0.078}, "Tl": {"Vzz_1e21_V_per_m2": -0.23, "asymmetry": 0.0}, "Cu": {"Vzz_1e21_V_per_m2": 29.0, "asymmetry": 0.0, "Vzz_axis": "along c (towards a neighbouring F)", "isotope": "63Cu", "quadrupole_coupling_size_MHz": 154, "highest_NQR_line_MHz": 77.1}, "F1": {"Vzz_1e21_V_per_m2": 14.3, "asymmetry": 0.0}, "F2": {"Vzz_1e21_V_per_m2": 8.59, "asymmetry": 0.0}, "F3": {"Vzz_1e21_V_per_m2": 7.63, "asymmetry": 0.15}}}, "ground_state": {"method": "r²SCAN+U", "program": "dft", "energy_above_hull_meV_per_atom": 15, "magnetic_order": "antiferromagnetic"}, "notes_on_the_results": {"notes": ["By Löwdin's projections, Cu's d orbitals hold 9.16 electrons, and dxy + dx²−y² − (dxz + dyz)/2 − dz² is +0.80, with z along the axis of Vzz. These counts move charge from anions to cations, so they compare only between sites with like neighbours, and to about 0.03 electron. A positive imbalance makes Vzz more positive, but uneven p orbitals, which aren't counted, often outweigh it.", "The remaining notes are on the crystal's structure and ground state.", "The electrons with a U may settle in several states, and this is the lowest that a search found in this cell."]}, "run_times": {"this_property": ["r²SCAN+U single point with electric field gradients (24 atoms, 100 k-points, spin-polarised): 31 s on 16 vCPUs (Intel Xeon).", "r²SCAN+U single point (24 atoms, 100 k-points, spin-polarised): 45 s on 16 vCPUs (Intel Xeon).", "Together these used 20 vCPU-minutes."]}}